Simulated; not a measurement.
{"formula": "RuSi", "space_group": "P2_13", "property": "doping limits", "method": {"name": "r²SCAN supercells of the charged native defects, at one k-point, corrected for their size, and set against HSE06's band edges, with the energies of some that come near setting a limit from a larger supercell of 160 atoms", "program": "VASP 6.6.1, with our DFT code for the band edges and the permittivity, and pydefect 0.10.1 for the correction", "known_error": "Where two crystals' limits differed by 0.75 eV or more, the one with the lower value had reached the higher measured carrier density in 26 of 26 p-type pairs, mostly against three oxides, and 36 of 47 n-type ones, and in wide gaps the limits can be too hopeful by 0.7 eV or more."}, "notes": ["A limit is the Fermi level at which the first of these native defects costs nothing, and says nothing of whether a dopant dissolves or is shallow.", "The remaining notes are on the crystal's structure and ground state.", "In an intermetallic compound, boride, carbide or silicide of a transition metal, the gap in r²SCAN can be too wide as well as too narrow."], "values": {"host_band_gap_eV": 0.74, "p_type_limit_above_valence_band_eV": -1.18, "n_type_limit_below_conduction_band_eV": -0.3, "growth_for_these_limits": "the best for each doping"}, "structure": {"cell": {"a": 4.705}, "sites": [["Ru", "4a", 0.1207, 0.1207, 0.1207], ["Si", "4a", 0.4125, 0.4125, 0.4125]], "relaxed_in": "r²SCAN", "starting_structure": "a calculated one from the Materials Project"}, "ground_state": {"method": "r²SCAN", "program": "our DFT code", "energy_above_hull_meV_per_atom": 0, "magnetic_order": "none"}, "notes_on_the_results": {"notes": ["The limits are from vacancies of Ru and Si; interstitial Ru and Si; the antisites Ru on Si and Si on Ru. Net charges are in brackets, with any spin. The elements' usual charges are no guide here, so each is taken with its electrons paired at growing charges of both signs, up to one that is too great for it, and beyond 4 only as far as its ions' full charges lead. Unpaired electrons are tried where one of those states has a level for them. A listed state needn't be the defect's stable one anywhere in the gap, and at a high charge may include carriers that the host traps beside it. A defect that rebuilds its bonds in a way that wasn't calculated may cost less, which would make a limit too hopeful. The supercell has 72 atoms, and its images lie 10.5 Å apart. There, at one mean-value k-point, away from Γ, VASP relaxed 92 defect structures with PBEsol, and then, with r²SCAN, each defect's best at each charge that it held. A relaxation stops, often at its first step in the second functional, once it is predicted to gain under 4 meV more in the first or 8 meV in the second, and that gain is counted. One that runs out of steps may have up to 50 meV left. The size correction (after Kumagai and Oba) uses a static permittivity of 46, from our DFT code's perturbation theory with r²SCAN. That functional gives this crystal a direct gap of only 0.40 eV, so the permittivity is a rough one, from a coarse k-mesh that avoids the points of high symmetry.", "Aligned by the mean electrostatic potential, HSE06's valence-band top lies 0.29 eV below r²SCAN's, and its conduction-band bottom 0.16 eV above r²SCAN's, whose gap is 0.29 eV with the supercell's settings. The chemical potentials are bounded by the crystal's competing phases, calculated in our DFT code with r²SCAN at 0 K. Any lower form of its own formula is ignored.", "With r²SCAN, VASP also relaxed the defects that come within 0.2 eV of setting a limit in a larger supercell, of 160 atoms whose images lie 14.1 Å apart, and corrected them likewise. That changed their energies by −0.03 eV for interstitial Si (4+), −0.03 eV for the Ru vacancy (2−), 0.00 eV for the Si vacancy (4−) and +0.05 eV for the Si vacancy (3−, spin 1/2). The results include those changes, while the structures and the other defects' energies are the first cell's. The first cell alone gave a p-type limit of −1.18 eV and an n-type limit of −0.31 eV. In our tests, doubling the cell once more moved such defects' pinning levels by 0.03 eV on average, either way, and by 0.16 at most.", "p-type limit: −1.18 eV, counted from the valence-band top into the gap, and so inside the band. Only with the Fermi level there would interstitial Si (4+) cost nothing. This is in the growth that favours p-type doping most, with chemical potentials, counted from the elements at 0 K, of 0.00 eV for Ru and −1.32 eV for Si, in equilibrium with elemental Ru.", "In that growth, with the Fermi level at the valence-band top, the formation energies, in the order in which the donors would pin it, are 4.71 eV for interstitial Si (4+), 2.84 eV for Si on Ru (2+), 5.97 eV for interstitial Ru (4+), 4.91 eV for interstitial Si (3+, spin 1/2), 5.49 eV for interstitial Ru (3+, spin 1/2), 4.95 eV for interstitial Si (2+), 5.70 eV for interstitial Ru (2+) and 5.38 eV for interstitial Ru (+, spin 1/2). Where a defect costs more at a greater charge, by these energies it never takes that charge with the Fermi level in the gap. Interstitial Si (4+) has 3 Si at 2.18 Å and 6 Ru at 2.35 to 2.65 Å.", "n-type limit: −0.30 eV, counted from the conduction-band bottom into the gap, and so inside the band. Only with the Fermi level there would the Ru vacancy (2−) and the Si vacancy (4−) cost nothing. This is in the growth that favours n-type doping most, with chemical potentials, counted from the elements at 0 K, of −0.20 eV for Ru and −1.12 eV for Si.", "In that growth, with the Fermi level at the conduction-band bottom, the formation energies, in the order in which the acceptors would pin it, are 0.61 eV for the Ru vacancy (2−), 1.21 eV for the Si vacancy (4−), 0.99 eV for the Si vacancy (3−, spin 1/2), 1.11 eV for the Si vacancy (2−, spin 1), 2.00 eV for Ru on Si (2−), 5.49 eV for interstitial Ru (4−), 5.59 eV for interstitial Ru (3−, spin 1/2), 1.87 eV for Ru on Si (−, spin 1/2), 5.39 eV for interstitial Ru (2−, spin 1) and 5.63 eV for interstitial Ru (−, spin 3/2). Where a defect costs more at a greater charge, by these energies it never takes that charge with the Fermi level in the gap. Around the Ru vacancy (2−), its 7 nearest Si (at first 2.38 to 2.70 Å away) move about 0.1 Å inwards, and its 6 nearest Ru (at first 2.88 Å away) move about 0.05 Å inwards.", "The Ru vacancy (2+), the Ru vacancy (+), the Si vacancy (2+), the Si vacancy (+), Ru on Si (2+), Ru on Si (+), Si on Ru (4+) and Si on Ru (3+) are left out, since each doesn't hold that charge here, and takes electrons from the valence band or from distant atoms. The Ru vacancy (4−), the Ru vacancy (3−), interstitial Si (2−), interstitial Si (−), Ru on Si (4−), Ru on Si (3−), Si on Ru (2−) and Si on Ru (−) are left out, since each doesn't hold that charge here, and gives electrons to the conduction band or to distant atoms. Whether a defect holds a charge was tested only in PBEsol or r²SCAN, so a state that is left out might be held with the Fermi level between r²SCAN's band edge and HSE06's. Both limits lie beyond r²SCAN's own band edges, so such a state could pin the Fermi level sooner. A hole or an electron in a wide orbital that is made of a band's own states is taken to move with that band's edge from r²SCAN to HSE06. The formation energies above include that change, which is 0.58 eV for interstitial Ru (2+), 1.16 eV for interstitial Ru (4+), 0.58 eV for interstitial Ru (3+, spin 1/2), 0.33 eV for the Si vacancy (4−), 0.33 eV for interstitial Ru (4−), 0.33 eV for interstitial Ru (3−, spin 1/2) and 0.33 eV for Ru on Si (2−). Far inside a band, a charge state that wasn't calculated can form first. So may one that the defect doesn't hold at the band's edge. Such a limit can therefore be too hopeful, by up to about 1 eV."]}, "run_times": {"this_property": ["Our DFT code, r²SCAN single point (8 atoms, 5×5×5 k-mesh): 2 s on 4 vCPUs (AMD EPYC).", "Our DFT code, HSE06 single point with band energies, 3 runs (8 atoms, 128 k-points): from 31 s (bands at 3 k-points) to 77 s (bands at 10 k-points) on 16 vCPUs (AMD EPYC), summing to 3.0 min.", "Our DFT code, r²SCAN single point with band energies (8 atoms, 250 k-points, bands at 4 k-points): 3 s on 4 vCPUs (AMD EPYC).", "Our DFT code, r²SCAN DFPT permittivity and Born charges with their ground state (8 atoms, 5×5×5 k-mesh): 69 s on 4 vCPUs (AMD EPYC).", "Our DFT code, r²SCAN DFPT Γ-point phonons with their ground state (8 atoms, 5×5×5 k-mesh): 4.8 min on 4 vCPUs (AMD EPYC).", "pydefect, finite-size charge corrections, 117 runs: 1 to 3 s each on 4 vCPUs (AMD EPYC), summing to 4.2 min.", "Its runs, timed or not, include those on the perfect crystal, and any on an element, but not those behind its hull of competing phases."]}}